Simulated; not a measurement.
{"formula": "Sr2HfO4", "space_group": "P4_2/ncm", "property": "band gap under pressure", "method": {"name": "r²SCAN, from cells of slightly less and more volume with the shape and atoms relaxed, at 0 K", "program": "dft", "known_error": "In our tests of r²SCAN on nine mostly stiff crystals without moments, the gap's dE/d ln V was on average 1.0 eV from the measured one and its dE/dP 7 meV per GPa, though a soft crystal's error per GPa can be many times that."}, "notes": ["The slopes leave out spin–orbit coupling, which can change them.", "The remaining notes are on the crystal's structure and ground state.", "The gap in r²SCAN is typically 20 to 30% too narrow, by our tests."], "values": {"gap_slope_with_pressure_meV_per_GPa": 10.8, "gap_slope_with_log_volume_eV": -1.39, "least_direct_gap_slope_with_log_volume_eV": -1.05, "hydrostatic_bulk_modulus_GPa": 130}, "structure": {"origin_choice": 2, "cell": {"a": 5.821, "c": 12.575}, "sites": [["Sr", "8i", 0.0139, 0.0139, 0.1483], ["Hf", "4c", 0, 0, 0.5], ["O", "4a", 0.75, 0.25, 0], ["O", "4e", 0.25, 0.25, 0.4736], ["O", "8i", 0.0444, 0.0444, 0.6636]], "relaxed_in": "r²SCAN", "starting_structure": "a calculated one from the Materials Project"}, "ground_state": {"method": "r²SCAN", "program": "dft", "energy_above_hull_meV_per_atom": 11, "band_gap_eV": 4.38, "band_gap_with_spin_orbit_eV": 4.37, "magnetic_order": "none"}, "notes_on_the_results": {"notes": ["With 2% less and more volume (steps of 0.02 in ln V), and the shape and atoms relaxed, the pressure changes by +2.71 and −2.47 GPa, which is a bulk modulus of 130 GPa. Each 1% of volume changes a by 0.33% and c by 0.34%.", "The r²SCAN gap changes by +26 meV when squeezed and by −30 meV when stretched, so dE/d ln V is −1.39 eV and dE/dP is 10.8 meV per GPa.", "The least direct gap changes by +19 meV when squeezed and by −23 meV when stretched, so its dE/d ln V is −1.05 eV and its dE/dP is 8.1 meV per GPa."]}, "run_times": {"this_property": ["r²SCAN relaxation in a fixed cell, 5 runs (28 atoms, 100 k-points): from 15 s (3 steps) to 26 s (4 steps) on 16 vCPUs (AMD EPYC), summing to 97 s.", "r²SCAN single point with band energies, 3 runs (28 atoms, 32 k-points, bands at 48 k-points): 16 to 23 s each on 16 vCPUs (AMD EPYC), summing to 58 s.", "Together these used 41 vCPU-minutes."]}}